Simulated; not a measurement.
{"formula": "Rb2KLiTe2", "space_group": "Ibam", "property": "relaxed structure and formation energy", "method": {"name": "r²SCAN+rVV10", "program": "dft"}, "notes": ["A learned potential took the relaxation's first steps, and DFT finished it. No distortion of lower symmetry was looked for, except any that an order of spins or orbitals brings, so the crystal may be unstable against one.", "The values with spin–orbit coupling rest on a further run, with no atom moved. All the others leave it out.", "The hull is built from a list of measured and predicted phases of these elements, in the same method. Most of those were relaxed by a learned potential and then loosely by DFT, which in a few left the potential's cell as it was.", "The formation energy is relative to bcc Rb, bcc K, bcc Li and trigonal Te.", "Our list of phases has no other structure of this formula, so none was compared.", "The gap in r²SCAN+rVV10 is typically 20 to 30% too narrow, by our tests.", "With spin–orbit coupling a gap in r²SCAN+rVV10 is usually too narrow, so it needn't be nearer the real one than the gap without."], "structure": {"cell": {"a": 7.827, "b": 16.002, "c": 7.29}, "sites": [["Rb", "8j", 0.2307, 0.329, 0], ["K", "4a", 0, 0, 0.25], ["Li", "4b", 0.5, 0, 0.25], ["Te", "8j", 0.2083, 0.6037, 0]], "relaxed_in": "r²SCAN+rVV10", "before_relaxation": {"source": "a calculated one from the Alexandria database", "space_group": "Ibam", "cell": {"a": 8.342, "b": 15.822, "c": 7.357}, "sites": [["Rb", "8j", 0.2011, 0.3276, 0], ["K", "4a", 0, 0, 0.25], ["Li", "4b", 0.5, 0, 0.25], ["Te", "8j", 0.2067, 0.5993, 0]]}}, "values": {"formation_energy_eV_per_atom": -1.188, "energy_above_hull_meV_per_atom": 51, "cohesive_energy_eV_per_atom": 2.72, "band_gap_eV": 2.53, "gap_is_direct": false, "least_direct_gap_eV": 2.56, "density_g_per_cm3": 3.43, "volume_Å3_per_atom": 38.05, "magnetic_order": "none", "formation_energy_with_spin_orbit_eV_per_atom": -1.182, "band_gap_with_spin_orbit_eV": 2.34, "least_direct_gap_with_spin_orbit_eV": 2.35, "dimensions_of_bonding": 3, "is_polar": false, "nearest_neighbours_Å": {"Li–Te": 2.95, "K–Te": 3.36, "Rb–Te": 3.6}, "neighbours": {"Rb": "4 Te (1 at 3.60, 1 at 3.64 and 2 at 3.81 Å) and 2 Li at 3.75 Å [RbTe₄, with angles of 83, 107, 115 and 147°; 2 more Te at 4.40 to 4.52 Å]", "K": "4 Te at 3.36 Å [KTe₄ tetrahedron, angles 94 to 121°]", "Li": "4 Te at 2.95 Å [LiTe₄ tetrahedron, angles 104 to 113°]", "Te": "2 Li at 2.95 Å (76° apart), 2 K at 3.36 Å and 4 Rb (1 at 3.60, 1 at 3.64 and 2 at 3.81 Å)"}, "shortest_distances_of_other_pairs_Å": {"K–K": 3.65, "Li–Li": 3.65, "Rb–K": 3.91, "K–Li": 3.91}, "lowest_mixture_of_other_formulas": [{"formula": "RbKTe", "space_group": "Pnma", "share_of_atoms": 0.5, "formation_energy_eV_per_atom": -1.225, "structure_is_by_analogy": true}, {"formula": "RbLiTe", "space_group": "P4/nmm", "share_of_atoms": 0.5, "formation_energy_eV_per_atom": -1.252, "structure_is_by_analogy": true}], "energy_above_that_mixture_meV_per_atom": 51}, "notes_on_the_results": {"notes": ["Through its 4 Te, Li shares edges with 2 Li. That count leaves out Rb and K.", "No moments survive from a start with parallel spins.", "The band gap is indirect, from the zone-boundary point k = (0, 1, 0) to Γ. The least direct gap lies at Γ. Here k is in the reciprocal axes of the conventional cell."], "on_the_method": {"known_error": "On compounds with a large volume per atom in our tests, it missed measured formation enthalpies by 0.06 eV per atom and volumes by 1.7% on average. Its competing phases and elements may have used any of our builds. Put on one zero, their energies agreed within 0.13 meV per atom in nine of ten, but about one magnetic run in fifty ended in another state."}}, "run_times": {"relaxation_and_ground_state": ["The learned potential PET-MAD, first guess at the structure, which DFT may not use (12 atoms): 18 s on 4 vCPUs (AMD EPYC).", "r²SCAN+rVV10 single point, 2 runs (12 atoms): 9 s (16 k-points) and 19 s (24 k-points, spin-polarised) on 4 vCPUs (Intel Xeon).", "r²SCAN+rVV10 relaxation, 2 runs (12 atoms): 12 s (96 k-points, 2 steps) and 21 s (24 k-points, 7 steps) on 16 vCPUs (Intel Xeon).", "r²SCAN+rVV10 single point with band energies (12 atoms, 24 k-points, bands at 30 k-points): 8 s on 16 vCPUs (Intel Xeon).", "r²SCAN+rVV10 single point with band energies (12 atoms, 24 k-points, bands at 8 k-points): 13 s on 4 vCPUs (Intel Xeon).", "r²SCAN+rVV10+SOC single point with band energies, 2 runs (12 atoms, 16 k-points): 17 s (bands at 10 k-points) and 24 s (with a search for the band edges over many further k-points) on 16 vCPUs (Intel Xeon).", "Together these used 26 vCPU-minutes."]}}